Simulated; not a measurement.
{"formula": "Hf3Zr2", "space_group": "Cmcm", "property": "Bader charges", "method": {"name": "r²SCAN, with Bader's analysis of the density", "program": "our DFT code", "known_error": "In our tests on over 100 crystals, our DFT code's and VASP's mean charges of an element differed by 0.01 e in the median, and by about 0.3 e at most, in perchlorates, where our DFT code's match a calculation with all the electrons."}, "notes": ["Sites are numbered by element in the order of the structure's list, and are given only where an element's atoms differ by 0.05 e or more.", "A Bader charge is not an oxidation state: in a salt it's usually smaller, and in an alloy it also counts how the atoms share the space.", "Our own script averages the atoms' charges, and gives any maximum of the density on a bond between two like atoms of a non-metal or metalloid to those atoms.", "Electrons between the atoms, as in an electride, count as an atom's unless the density has a maximum there.", "The values leave out spin–orbit coupling."], "values": {"mean_charges_e": {"Hf": -0.28, "Zr": 0.42}, "charges_of_unlike_sites_e": {"Hf1": -0.44, "Hf2": -0.2}, "mean_basin_volumes_Å3": {"Hf": 24.4, "Zr": 20.4}}, "structure": {"cell": {"a": 16.109, "b": 5.57, "c": 5.085}, "sites": [["Hf", "4c", 0, 0.1654, 0.25], ["Hf", "8g", 0.2013, 0.165, 0.25], ["Zr", "8g", 0.1004, 0.6696, 0.25]], "relaxed_in": "r²SCAN", "starting_structure": "a calculated one from the Alexandria database"}, "ground_state": {"method": "r²SCAN", "program": "our DFT code", "energy_above_hull_meV_per_atom": 26, "magnetic_order": "none"}, "run_times": {"this_property": ["Our DFT code, r²SCAN single point with Bader charges (10 atoms, 378 k-points): 75 s on 4 vCPUs (AMD EPYC)."]}}